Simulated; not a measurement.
{"formula": "Rb3AuSe2", "space_group": "R-3c", "property": "Bader charges", "method": {"name": "r²SCAN+rVV10, with Bader's analysis of the density", "program": "our DFT code", "known_error": "In our tests on over 100 crystals, our DFT code's and VASP's mean charges of an element differed by 0.01 e in the median, and by about 0.3 e at most, in perchlorates, where our DFT code's match a calculation with all the electrons."}, "notes": ["A Bader charge is not an oxidation state: in a salt it's usually smaller, and in an alloy it also counts how the atoms share the space.", "Our own script averages the atoms' charges, and gives any maximum of the density on a bond between two like atoms of a non-metal or metalloid to those atoms.", "The values leave out spin–orbit coupling.", "The remaining notes are on the crystal's structure and ground state.", "The gap in r²SCAN+rVV10 is typically 20 to 30% too narrow, by our tests.", "With spin–orbit coupling a gap in r²SCAN+rVV10 is usually too narrow, so it needn't be nearer the real one than the gap without."], "structure": {"cell": {"a": 9.268, "c": 18.462}, "sites": [["Rb", "18e", 0.2901, 0, 0.25], ["Au", "6b", 0, 0, 0], ["Se", "12c", 0, 0, 0.1317]], "relaxed_in": "r²SCAN+rVV10", "starting_structure": "a calculated one, made by putting other elements into a structure from the Materials Project or the Crystallography Open Database and relaxing it with the learned potential PET-OMat"}, "values": {"mean_charges_e": {"Rb": 0.79, "Au": -0.3, "Se": -1.03}, "mean_basin_volumes_Å3": {"Rb": 31.2, "Au": 38.3, "Se": 45.0}}, "ground_state": {"method": "r²SCAN+rVV10", "program": "our DFT code", "energy_above_hull_meV_per_atom": 0, "magnetic_order": "none"}, "notes_on_the_results": {"notes": ["The basins leave out 3% of the cell, where the density is under 0.001 electrons per bohr³."]}, "run_times": {"this_property": ["Our DFT code, r²SCAN+rVV10 single point with Bader charges (12 atoms, 80 k-points): 22 s on 4 vCPUs (AMD EPYC)."]}}